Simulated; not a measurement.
{"formula": "Na3Sr", "space_group": "Immm", "property": "relaxed structure and formation energy", "method": {"name": "r²SCAN", "program": "dft", "known_error": "On alloys and other crystals with few anions or none in our tests, it missed measured formation enthalpies by 0.05 eV per atom and volumes by 1.5% on average."}, "notes": ["A learned potential took the relaxation's first steps, and DFT finished it. No distortion of lower symmetry was looked for, except any that an order of spins or orbitals brings, so the crystal may be unstable against one.", "The hull is built from a list of measured and predicted phases of these elements, in the same method. Most of those were relaxed by a learned potential and then loosely by DFT, which in a few left the potential's cell as it was.", "The states at the Fermi level are averaged over about 0.1 eV.", "A label such as Na1 counts that element's sites, in the structure's order.", "The formation energy is relative to bcc Na and fcc Sr (ferromagnetic in r²SCAN, unlike the real metal; the moments lower it by about 8 meV per atom).", "Our list of phases has no other structure of this formula, so none was compared."], "values": {"formation_energy_eV_per_atom": 0.045, "energy_above_hull_meV_per_atom": 49, "cohesive_energy_eV_per_atom": 1.21, "band_gap_eV": 0.0, "states_at_fermi_level_per_eV_per_atom": 0.67, "unenhanced_sommerfeld_coefficient_mJ_per_K2_per_mol_of_atoms": 1.57, "density_g_per_cm3": 1.5, "volume_Å3_per_atom": 43.21, "magnetic_order": "none", "dimensions_of_bonding": 3, "is_polar": false, "nearest_neighbours_Å": {"Na–Na": 3.62, "Na–Sr": 3.86}, "neighbours": {"Na1": "4 Na at 3.62 Å and 4 Sr at 3.86 Å", "Na2": "6 Na (2 at 3.62 and 4 at 3.89 Å) and 4 Sr (2 at 3.99 and 2 at 4.22 Å)", "Sr": "12 Na (4 at 3.86, 4 at 3.99 and 4 at 4.22 Å) and 2 Sr at 4.50 Å"}, "lowest_mixture_of_other_formulas": [{"formula": "Na2Sr", "space_group": "P6_3/mmc", "share_of_atoms": 0.75, "formation_energy_eV_per_atom": -0.005, "structure_is_by_analogy": true}, {"formula": "Na", "share_of_atoms": 0.25}], "energy_above_that_mixture_meV_per_atom": 49}, "structure": {"cell": {"a": 4.498, "b": 6.27, "c": 12.258}, "sites": [["Na", "2a", 0, 0, 0], ["Na", "4j", 0.5, 0, 0.231], ["Sr", "2c", 0.5, 0.5, 0]], "relaxed_in": "r²SCAN", "before_relaxation": {"source": "a calculated one from the Alexandria database", "space_group": "Immm", "cell": {"a": 4.457, "b": 6.224, "c": 12.186}, "sites": [["Na", "2a", 0, 0, 0], ["Na", "4j", 0.5, 0, 0.2308], ["Sr", "2c", 0.5, 0.5, 0]]}}, "notes_on_the_results": {"notes": ["The relaxed crystal is itself among the listed phases, one from Alexandria.", "No lower state came from starting with parallel or opposed spins."]}, "run_times": {"relaxation_and_ground_state": ["The learned potential PET-MAD, first guess at the structure, which DFT may not use (4 atoms): 10 s on 4 vCPUs (AMD EPYC).", "r²SCAN single point, 8 runs: from 3 s (4 atoms, 256 k-points, light settings) to 60 s (8 atoms, 96 k-points, spin-polarised, light settings) on 4 vCPUs, summing to 2.6 min.", "r²SCAN single point, 2 runs (8 atoms, spin-polarised, light settings): 16 s (120 k-points) and 27 s (128 k-points) on 16 vCPUs.", "r²SCAN relaxation, 3 runs (4 atoms, 8 steps): from 50 s to 65 s (both of those: 240 k-points, spin-polarised) on 16 vCPUs (AMD EPYC), summing to 2.9 min.", "r²SCAN single point with band energies (4 atoms, 300 k-points, bands at 210 k-points): 22 s on 4 vCPUs (Intel Xeon).", "Together these used 71 vCPU-minutes."]}}